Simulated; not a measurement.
{"kind": "the pinning of a ferroelectric domain wall by a point defect", "material": "AlN", "phase": "wurtzite (P6₃mc), whose non-polar parent has flat hexagonal layers. That phase is assumed, and needn't be the stable one, nor switch in practice", "condition": "on its own relaxed lattice", "wall": "180° wall on (21-30), an IDB* with a kink every 2½ cells, whose step moves those kinks", "defect": "Ga in place of Al, neutral", "site": "at (0.333, 0.667, 0) of the non-polar parent's cell", "method": "Plane-wave PAW DFT at 0 K, with no applied field and no zero-point energy, in our DFT code, whose builds are named with the runs below. The main method is r²SCAN+rVV10, on whose forces the structures were relaxed. The periodic cell has 216 sites and two walls, and is 27 Å long. Its vectors are held at the clean cell's, midway through a step. The defect repeats every 8.2 Å along the wall, one to 82 Å², and every energy is for that area. One wall was put at 8 places, 1.0 Å apart. At each, the defect began on its own site, wherever the switching had carried that, and its diffusion wasn't searched. Deep in a domain the defect lies 8.5 Å or more from either wall. Each time DFT relaxed it, the learned potential PET-MAD then relaxed 11 shaken copies, and DFT tried the lowest other forms that it found, and those from the wall's other places, if any. A wall's stated distance leaves out any slide or lean of under a fifth of a step. At its lowest place, the host's moves and any empty site count from a clean cell whose wall lies only about there, which can shift them by 0.1 Å or more. A climbing elastic band joins each place to the next. It began on the clean wall's path, and on another too where PET-MAD found a lower one from other orders of the moving rows. The values in r²SCAN, PBEsol, LDA and HSE06 are single points on the main method's structures, stretched to each one's own lattice, which tend to agree better than separate relaxations would. Our DFT code's energies are on a shifted 2×2×1 k-mesh, at a cutoff of 540 eV (510 in HSE06). Its search for lower electronic states was on for each of those points, which were closed shells, without spin.", "numerical_checks": "For 55 cases in AlN, GaN and ZnO, a cell of 1.5 or 2 times the area, with longer columns, changed 54 bindings by 0.012 eV on average (7% of their mean size, and 0.15 eV at most, though some under 0.04 eV rose by half or more), and one by 0.22 eV, or 46% (GaN's N vacancy with a charge of +3, which took another form in the wider cell). But the barrier through the defect, less the clean wall's, fell in 46 of the 47 that have one, on average by about 100% of its mean size, and in nine enough to change its sign. For three defects in PbTiO₃, at 2.25 times the area, those two changes were 27% and 87%. For six at HfO₂'s Pbca wall, at twice the area, they were 7% and 104%, and for a charged vacancy the second changed sign. At another of HfO₂'s (010) walls three bindings fell by 8 to 38%, most for a charged vacancy that had held the wall partway through a step. So barriers, and such bindings, hold only for the cell that is named. Other walls of fluorites, and the niobates, hadn't been compared so. In 16 cases VASP's bindings on the same structures differed by 4% on average. Three times as many shaken copies changed none of 15 defects in AlN, HfO₂ and PbTiO₃ by over 1 meV, but shakes can miss a lower form altogether. Only fluorites can have had such starts, and the method says if they did. ", "series": ["The 180° wall on (21-30), an IDB* with a kink every 2½ cells, whose step moves those kinks, in AlN, on its own relaxed lattice, with a defect at (0.333, 0.667, 0) of the non-polar parent's cell, in a supercell of 216 sites, changing the defect", "The 180° wall on (21-30), an IDB* with a kink every 2½ cells, whose step moves those kinks, in AlN, with Ga in place of Al, neutral, at (0.333, 0.667, 0) of the non-polar parent's cell, changing the cell's width"], "lab_check": "No measured barrier or binding energy was found, nor any directly measured wall energy, so those are unchecked. The main method met five of six marks on walls' structure and gap, which were set beforehand. At GaN's (10-10) wall one domain's Ga layers lie 7.5 pm along c from the other's N layers, against a measured 8 ± 1 (7% less), and the wall expands by 4.7 pm, against 0 ± 4, which is the miss (1.7% of the planes' spacing; Labat et al., doi:10.1021/acsnano.5b03857). That plane is lower than (11-20), as is seen. The gap there is unchanged within 0.4%, where luminescence suggests a fall of 0.55% (arXiv:1607.04036). That met its mark only barely, so small changes of a gap shouldn't be trusted. In GaN with 31% Sc, the steps between facing columns are 2% larger for the metals, and 15% smaller for N, than those imaged in a film that its authors modelled at that share (arXiv:2312.08645).", "frame": "The wall lies in the xy plane, with the domain A above it and B below, and a step moves it upwards, so that B grows. From the non-polar parent, A's cations are shifted against its anions towards +x, and B's towards −x, and at a 90° wall both towards +z as well. A row is a line of atoms along x.", "meanings": "The binding energy is how far the lowest of the wall's places lies below the defect deep in the domain that it prefers. It's about zero or negative for a defect that repels the wall. The highest climb is the largest rise from any place to a later one as the wall passes, where steps beyond those calculated are taken to have the clean barrier.", "binding_energy_eV": {"r²SCAN+rVV10": 0.002, "r²SCAN": 0.002, "PBEsol": 0.001, "LDA": 0.001, "HSE06": 0.002}, "energy_deep_in_B_less_that_deep_in_A_eV": {"r²SCAN+rVV10": 0.0, "r²SCAN": 0.0, "PBEsol": 0.0, "LDA": 0.0, "HSE06": 0.0}, "clean_wall's_barrier_eV": {"r²SCAN+rVV10": 1.025, "r²SCAN": 1.027, "PBEsol": 0.94, "LDA": 0.976, "HSE06": 1.011}, "barrier_of_the_step_through_the_defect_upwards_and_downwards_eV": {"r²SCAN+rVV10": [1.029, 1.03], "r²SCAN": [1.034, 1.035], "PBEsol": [0.944, 0.945], "LDA": [0.983, 0.983], "HSE06": [1.02, 1.021]}, "highest_climb_to_pass_the_defect_upwards_and_downwards_eV": {"r²SCAN+rVV10": [1.14, 1.14], "r²SCAN": [1.143, 1.143], "PBEsol": [1.04, 1.041], "LDA": [1.08, 1.081], "HSE06": [1.12, 1.119]}, "agreement": "Every method puts the defect's binding energy to the wall within 0.02 of zero. Every method puts the barrier of the step through the defect, as the mean of its two directions, less the clean wall's within 0.02 of zero. The methods agree on the sign of the highest climb to pass the defect, in the harder direction, less the clean wall's barrier, and span 12% of the largest value.", "as_the_wall_passes": {"states": ["defect deep in A", "wall 3.4 Å below the defect", "top of band 1", "wall 2.4 Å below the defect", "top of band 2", "wall 1.4 Å below the defect", "top of band 3", "wall 0.3 Å below the defect", "top of band 4", "wall 0.7 Å above the defect", "top of band 5", "wall 1.7 Å above the defect", "top of band 6", "wall 2.7 Å above the defect", "top of band 7", "wall 3.7 Å above the defect", "defect deep in B"], "energies_eV": {"r²SCAN+rVV10": [0.0, -0.002, 1.049, 0.041, 1.103, 0.05, 1.091, 0.079, 1.109, 0.078, 1.138, 0.071, 1.099, 0.04, 1.062, -0.002, 0.0], "r²SCAN": [0.0, -0.002, 1.051, 0.04, 1.105, 0.05, 1.094, 0.079, 1.113, 0.079, 1.141, 0.07, 1.101, 0.04, 1.063, -0.002, 0.0], "PBEsol": [0.0, 0.0, 0.962, 0.036, 1.009, 0.042, 0.997, 0.068, 1.012, 0.067, 1.04, 0.063, 1.006, 0.035, 0.972, -0.001, 0.0], "LDA": [0.0, 0.0, 0.999, 0.037, 1.048, 0.047, 1.039, 0.073, 1.056, 0.072, 1.08, 0.064, 1.043, 0.036, 1.009, -0.001, 0.0], "HSE06": [0.0, -0.002, 1.032, 0.037, 1.087, 0.047, 1.074, 0.074, 1.094, 0.073, 1.118, 0.064, 1.08, 0.037, 1.044, -0.002, 0.0]}}, "in_r²SCAN+rVV10": {"clean_wall_energy_mJ_per_m2": 292, "single_domain": {"lattice_Å": {"a": 3.104, "c": 4.973}, "change_of_polarisation_as_the_wall_passes_by_Berry_phases_µC_per_cm2": 269.7}, "deep_in_A": {"Ga in place of Al": {"distances_to_the_nearest_counter_ions_Å": [1.94, 1.94, 1.94, 1.95, 3.08], "Bader_charge": 1.66}, "furthest_move_of_a_host_atom": "N, by 0.06 Å"}, "deep_in_B": {"Ga in place of Al": {"distances_to_the_nearest_counter_ions_Å": [1.94, 1.94, 1.94, 1.95, 3.08], "Bader_charge": 1.66}, "furthest_move_of_a_host_atom": "N, by 0.06 Å"}, "at_the_lowest_of_the_wall's_places": {"Ga in place of Al": {"distances_to_the_nearest_counter_ions_Å": [1.94, 1.94, 1.94, 1.95, 3.08], "Bader_charge": 1.66}, "furthest_move_of_a_host_atom": "N, by 0.06 Å"}}, "from_the_last_filled_level_to_the_first_empty_one_on_the_k-mesh_deep_in_A_deep_in_B_and_at_the_lowest_place_eV": {"r²SCAN+rVV10": [5.57, 5.57, 5.56], "HSE06": [6.34, 6.34, 6.33], "with_the_walls_and_no_defect": {"r²SCAN+rVV10": 5.59, "HSE06": 6.35}}, "structure_in_r²SCAN+rVV10": {"about": "The atoms within 3.9 Å of the defect at the lowest of the wall's places, in Å from it.", "atoms": ["Ga 0.000 0.000 0.000", "N 0.612 1.802 0.351", "N 0.613 -0.599 -1.736", "N 0.617 -1.206 1.390", "N -1.948 -0.003 0.001", "Al -2.493 1.763 0.338", "Al -2.491 -0.589 -1.701", "Al 2.503 1.760 0.338", "Al -2.494 -1.182 1.366", "N 3.081 -0.003 0.001", "Al 2.504 -0.588 -1.698", "Al 2.501 -1.179 1.363", "Al 0.018 -0.562 3.038", "Al 0.008 2.941 -1.017", "Al 0.007 -2.351 -2.040", "Al 0.007 0.590 -3.058", "Al 0.005 -2.942 1.024", "Al 0.002 2.355 2.049", "N 0.589 1.170 3.372", "N -1.897 -0.575 3.030", "N 0.595 -3.512 -0.679", "N -1.884 2.343 2.032", "N -1.886 -2.930 1.015", "N 0.595 2.347 -2.709", "N -1.891 2.933 -1.013", "N -1.891 0.586 -3.048", "N -1.891 -2.345 -2.034"]}, "run_times": ["r²SCAN+rVV10 relaxation of the unit cell in our DFT code, with starts or steps proposed by the learned potential PET-MAD, and its Berry phases (4 atoms): 26 s on 8 vCPUs (AMD EPYC).", "r²SCAN+rVV10 relaxations and elastic bands of a clean wall in our DFT code, with starts or steps proposed by the learned potential PET-MAD (108 atoms): 710 s on 8 vCPUs (AMD EPYC).", "r²SCAN+rVV10 single points in our DFT code, with a search for lower electronic states, 3 runs (108 to 216 atoms): 142 to 861 s each on 8 vCPUs (AMD EPYC).", "r²SCAN+rVV10 relaxations and elastic bands of the clean wall in the defect's cell, in our DFT code, with starts or steps proposed by the learned potential PET-MAD (216 atoms): 2,170 s on 16 vCPUs (AMD EPYC).", "r²SCAN+rVV10 relaxations of the defect with the wall at one place, in our DFT code, with starts or steps proposed by the learned potential PET-MAD, 10 runs (216 atoms): 122 to 164 s each on 8 vCPUs (AMD EPYC).", "r²SCAN+rVV10 relaxations in our DFT code, where the defect's forms at the wall's places differed, from each other's: 5 s on 8 vCPUs (AMD EPYC).", "r²SCAN+rVV10 elastic bands of one step of the wall, in our DFT code, with starts or steps proposed by the learned potential PET-MAD, 7 runs (216 atoms): 680 to 882 s each on 8 vCPUs (AMD EPYC).", "r²SCAN relaxation of the unit cell in our DFT code, with starts or steps proposed by the learned potential PET-MAD, and its Berry phases (4 atoms): 22 s on 8 vCPUs (AMD EPYC).", "r²SCAN single points in our DFT code, with a search for lower electronic states, 2 runs (216 atoms): 356 to 623 s each on 8 vCPUs (AMD EPYC).", "PBEsol relaxation of the unit cell in our DFT code, with starts or steps proposed by the learned potential PET-MAD, and its Berry phases (4 atoms): 20 s on 8 vCPUs (AMD EPYC).", "PBEsol single points in our DFT code, with a search for lower electronic states, 2 runs (216 atoms): 223 to 417 s each on 8 vCPUs (AMD EPYC).", "LDA relaxation of the unit cell in our DFT code, with starts or steps proposed by the learned potential PET-MAD, and its Berry phases (4 atoms): 17 s on 8 vCPUs (AMD EPYC).", "LDA single points in our DFT code, with a search for lower electronic states, 2 runs (216 atoms): 212 to 436 s each on 8 vCPUs (AMD EPYC).", "HSE06 relaxation of the unit cell in our DFT code, with starts or steps proposed by the learned potential PET-MAD (4 atoms): 19 s on 8 vCPUs (AMD EPYC).", "HSE06 single points in our DFT code, with a search for lower electronic states, 2 runs (216 atoms): 95 to 178 s each on one H200."]}